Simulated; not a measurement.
{"formula": "Li2NbO3", "space_group": "Immm", "property": "orbital make-up of the electronic states", "method": {"name": "r²SCAN, with Löwdin's projections of the states", "program": "our DFT code", "known_error": "In our tests on 61 crystals, our DFT code and VASP agreed within 0.05 eV on a centre and 1 point on a share nine times in ten, but another choice of orbitals often changes a share by 10 to 60% of itself, and typically moves a centre by 0.1 eV, or by 0.3 for an early metal's d and 0.7 for a metal's p."}, "notes": ["Our DFT code projects the states on free atoms' orbitals, made orthogonal by Löwdin's method, and our own script averages over energy, so counts and shares are approximate.", "A shell's centre is the mean energy of the middle 80% of its filled states, over all its element's atoms, and its marks are the means around their 10% and 90% points. Its count includes its share of the bonds, so a formally empty shell has one too.", "What a shell has below the lowest energy that is counted, as in the 2s bands of N, O and F, is left out, so its count can be short.", "Energies are from the Fermi level, and states are counted down to −12 eV. A shell may have gaps between its marks, so its centre is a mean and needn't be a level. Weight in a distant band can pull a mark far out, and the centre too.", "Densities of states are of both spins, and are converged to about 5%, except beside narrow peaks and in dips. Those at the Fermi level are averaged over about 0.1 eV, so beside a steep edge they take in its tail.", "The rest of the states lies in shells that aren't named, such as most elements' outer s, or in no orbital, as between the atoms. Most metals' empty p shells aren't projected on, so their neighbours' counts and shares take in part of that weight."], "values": {"filled_shells": {"Nb 4d": {"electrons_per_atom": 2.9, "centre_eV": -5.35, "lower_mark_eV": -7.8, "upper_mark_eV": -0.4}, "O 2p": {"electrons_per_atom": 5.1, "centre_eV": -5.51, "lower_mark_eV": -7.4, "upper_mark_eV": -4.0}}, "states_at_the_fermi_level_per_eV_per_atom": 0.22, "mean_states_per_eV_per_atom_in_ranges_from_the_fermi_level": {"−1.5 to 0 eV": 0.11, "−0.3 to 0 eV": 0.19, "0 to 0.3 eV": 0.24, "0 to 1.5 eV": 0.28}, "shares_at_the_fermi_level_percent": {"Nb 4d": 77, "O 2p": 21, "the rest": 3}, "states_at_the_fermi_level_per_eV_per_atom_of_its_element": {"Nb 4d": 1.02, "O 2p": 0.092}}, "structure": {"cell": {"a": 2.883, "b": 4.006, "c": 9.5}, "sites": [["Li", "4i", 0, 0, 0.3106], ["Nb", "2a", 0, 0, 0], ["O", "2d", 0.5, 0, 0.5], ["O", "4j", 0.5, 0, 0.1604]], "relaxed_in": "r²SCAN", "starting_structure": "a calculated one from the Alexandria database"}, "ground_state": {"method": "r²SCAN", "program": "our DFT code", "energy_above_hull_meV_per_atom": 82, "magnetic_order": "none"}, "notes_on_the_results": {"notes": ["Within 1.5 eV of the Fermi level the density of states, per eV and atom and averaged over about 0.1 eV, is highest (0.36) at +1.20 eV. Unaveraged, it is under 0.002, as in a gap or a very light band, from about −3.51 to −1.31 eV."]}, "run_times": {"this_property": ["Our DFT code, r²SCAN single point with density of states (6 atoms, 13×13×13 k-mesh, 24×24×24 k-mesh for the density of states): 12 s on 16 vCPUs (AMD EPYC)."]}}